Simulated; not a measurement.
{"material": "amorphous Si₀.₆Sr₀.₄O₀.₉₇N₀.₄₂ on 4H-SiC", "family": "amorphous insulators on GaN and silicon carbide", "design": {"channel": "4H-SiC", "host": "Si", "guest": "Sr", "share": 0.4, "nitrogen": 0.3}, "what": "one periodic stack of amorphous Si₀.₆Sr₀.₄O₀.₉₇N₀.₄₂ and 4H-SiC(0001), with two interfaces", "formula": "Sr18C120H24N22O51Si147", "method": "Quenched from the melt with the learned potential PET-MAD, and partly relaxed in r²SCAN with the channel's inner planes held. The barriers use this stack's line-up, HSE06 edges for the channel, and dielectric-dependent PBE0 edges for the vibrating glass. The channel is two mirrored halves, whose backs are capped with hydrogen and face each other across a gap.", "check_against_measurements": {"summary": "Barriers for holes were compared with 18 photoemission values from three groups, mostly of simple oxides on GaN. A change of insulator within one group's values was 0.63 eV off, against 1.03 eV for predicting no change, but among the metal oxides alone it was hardly better than predicting no change. Barriers for electrons failed the same check (1.6 eV off, no better than no change), and oxynitrides, the interface's own dipole and the other properties are unchecked.", "properties": {"barrier for holes": {"bar": "missed, with an error in a change of 0.63 eV, where 0.5 was allowed and predicting no change gives 1.03", "least_change_taken_as_resolved": "0.65 eV"}}, "failed": {"barrier for electrons": "an error in a change of 1.63 eV, against a bar of 0.50 and 1.60 for predicting no change"}}, "known_limit": "Against 12 measured cases on GaN and SiC, ten of this method's conduction edges were within about 0.8 eV, as often high as low. MgO's was about 3 eV too low, and that of an oxide of Al and Ti 1.5 eV too high. So a change in the barrier for electrons between insulators was no better than predicting none.", "caveats": ["By our own rule, a cell is partly crystallised if its cations' strongest Bragg peak is over half a perfect crystal's. Glassy ones have 0.15 to 0.4 of it, and some lie between.", "The hybrid's gaps of these glasses can miss those of real films by about 2 eV either way. Silica's is 9.9 eV against a measured 8.9 (Afanas'ev and Stesmans, 2000), and MgO's barriers on GaN are 2.3 eV for holes and 0.1 for electrons, against a measured 1.2 and 2.8 (Supardan and colleagues, 2019)."], "against_photoemission": "This very pair wasn't compared. In the check's SiO₂ on 4H-SiC, the insulator's conduction edge over the channel's valence edge is 0.13 eV above one group's measured value, and the barrier for holes is 0.88 eV above one group's measured value. Nitrogen moves the valence edge, and this design may miss by another amount.", "quench_ps": 13.8, "partly_crystallised": false, "strongest_bragg_peak_of_the_cations": 0.29, "barriers_ev": {"electrons": 0.919, "holes": 1.771}, "r2scan_gap_at_one_k_point_ev": 1.853, "largest_force_left_ev_angstrom": 0.077, "structure_from_learned_potential": {"lattice_angstrom": [[9.228, 5.328, 0.0], [-9.228, 5.328, 0.0], [0.0, 0.0, 47.395]], "sites_fractional": [["Si", 0.9953, 0.4991, 0.5758], ["Si", 0.1634, 0.8294, 0.581], ["Si", 0.9978, 0.9975, 0.5755], ["Si", 0.1626, 0.332, 0.5759], ["Si", 0.3277, 0.6641, 0.5765], ["Si", 0.3281, 0.168, 0.5777], ["Si", 0.495, 0.502, 0.5807], ["Si", 0.6657, 0.832, 0.5779], ["Si", 0.5029, 0.9978, 0.5778], ["Si", 0.659, 0.3259, 0.5796], ["Si", 0.8288, 0.6645, 0.5797], ["Si", 0.8303, 0.1639, 0.5762], ["C", 0.1633, 0.667, 0.5638], ["C", 0.3327, 0.9995, 0.5674], ["C", 0.1638, 0.1658, 0.5631], ["C", 0.3299, 0.4986, 0.5647], ["C", 0.4978, 0.8302, 0.5648], ["C", 0.4959, 0.3339, 0.5661], ["C", 0.6632, 0.6654, 0.5657], ["C", 0.8309, 0.9975, 0.5639], ["C", 0.6643, 0.1644, 0.5641], ["C", 0.8261, 0.496, 0.5655], ["C", 0.9985, 0.8302, 0.5655], ["C", 0.996, 0.3314, 0.5642], ["Si", 0.166, 0.6674, 0.5247], ["Si", 0.3331, 0.9997, 0.5258], ["Si", 0.1667, 0.1667, 0.5241], ["Si", 0.3333, 0.4998, 0.5249], ["Si", 0.4998, 0.8328, 0.5249], ["Si", 0.4995, 0.3339, 0.5257], ["Si", 0.666, 0.6662, 0.5256], ["Si", 0.8326, 0.9991, 0.5244], ["Si", 0.666, 0.1666, 0.5247], ["Si", 0.8314, 0.4993, 0.5254], ["Si", 0.9998, 0.832, 0.5254], ["Si", 0.9992, 0.333, 0.5244], ["C", 0.1667, 0.5, 0.5119], ["C", 0.3333, 0.8333, 0.5119], ["C", 0.1667, 1.0, 0.5119], ["C", 0.3333, 0.3333, 0.5119], ["C", 0.5, 0.6667, 0.5119], ["C", 0.5, 0.1667, 0.5119], ["C", 0.6667, 0.5, 0.5119], ["C", 0.8333, 0.8333, 0.5119], ["C", 0.6667, 1.0, 0.5119], ["C", 0.8333, 0.3333, 0.5119], ["C", 0.0, 0.6667, 0.5119], ["C", 0.0, 0.1667, 0.5119], ["Si", 0.1667, 0.5, 0.472], ["Si", 0.3333, 0.8333, 0.472], ["Si", 0.1667, 1.0, 0.472], ["Si", 0.3333, 0.3333, 0.472], ["Si", 0.5, 0.6667, 0.472], ["Si", 0.5, 0.1667, 0.472], ["Si", 0.6667, 0.5, 0.472], ["Si", 0.8333, 0.8333, 0.472], ["Si", 0.6667, 1.0, 0.472], ["Si", 0.8333, 0.3333, 0.472], ["Si", 0.0, 0.6667, 0.472], ["Si", 0.0, 0.1667, 0.472], ["C", 0.1667, 0.6667, 0.4587], ["C", 0.3333, 0.0, 0.4587], ["C", 0.1667, 0.1667, 0.4587], ["C", 0.3333, 0.5, 0.4587], ["C", 0.5, 0.8333, 0.4587], ["C", 0.5, 0.3333, 0.4587], ["C", 0.6667, 0.6667, 0.4587], ["C", 0.8333, 0.0, 0.4587], ["C", 0.6667, 0.1667, 0.4587], ["C", 0.8333, 0.5, 0.4587], ["C", 0.0, 0.8333, 0.4587], ["C", 0.0, 0.3333, 0.4587], ["Si", 0.1667, 0.6667, 0.4188], ["Si", 0.3333, 0.0, 0.4188], ["Si", 0.1667, 0.1667, 0.4188], ["Si", 0.3333, 0.5, 0.4188], ["Si", 0.5, 0.8333, 0.4188], ["Si", 0.5, 0.3333, 0.4188], ["Si", 0.6667, 0.6667, 0.4188], ["Si", 0.8333, 0.0, 0.4188], ["Si", 0.6667, 0.1667, 0.4188], ["Si", 0.8333, 0.5, 0.4188], ["Si", 0.0, 0.8333, 0.4188], ["Si", 0.0, 0.3333, 0.4188], ["C", 1.0, 0.5, 0.4057], ["C", 0.1667, 0.8333, 0.4057], ["C", 0.0, 0.0, 0.4057], ["C", 0.1667, 0.3333, 0.4057], ["C", 0.3333, 0.6667, 0.4057], ["C", 0.3333, 0.1667, 0.4057], ["C", 0.5, 0.5, 0.4057], ["C", 0.6667, 0.8333, 0.4057], ["C", 0.5, 1.0, 0.4057], ["C", 0.6667, 0.3333, 0.4057], ["C", 0.8333, 0.6667, 0.4057], ["C", 0.8333, 0.1667, 0.4057], ["Si", 1.0, 0.5, 0.3657], ["Si", 0.1667, 0.8333, 0.3657], ["Si", 0.0, 0.0, 0.3657], ["Si", 0.1667, 0.3333, 0.3657], ["Si", 0.3333, 0.6667, 0.3657], ["Si", 0.3333, 0.1667, 0.3657], ["Si", 0.5, 0.5, 0.3657], ["Si", 0.6667, 0.8333, 0.3657], ["Si", 0.5, 1.0, 0.3657], ["Si", 0.6667, 0.3333, 0.3657], ["Si", 0.8333, 0.6667, 0.3657], ["Si", 0.8333, 0.1667, 0.3657], ["C", 0.1667, 0.6667, 0.3524], ["C", 0.3333, 0.0, 0.3524], ["C", 0.1667, 0.1667, 0.3524], ["C", 0.3333, 0.5, 0.3524], ["C", 0.5, 0.8333, 0.3524], ["C", 0.5, 0.3333, 0.3524], ["C", 0.6667, 0.6667, 0.3524], ["C", 0.8333, 0.0, 0.3524], ["C", 0.6667, 0.1667, 0.3524], ["C", 0.8333, 0.5, 0.3524], ["C", 0.0, 0.8333, 0.3524], ["C", 0.0, 0.3333, 0.3524], ["H", 0.1667, 0.6667, 0.3298], ["H", 0.3333, 0.0, 0.3298], ["H", 0.1667, 0.1667, 0.3298], ["H", 0.3333, 0.5, 0.3298], ["H", 0.5, 0.8333, 0.3298], ["H", 0.5, 0.3333, 0.3298], ["H", 0.6667, 0.6667, 0.3298], ["H", 0.8333, 0.0, 0.3298], ["H", 0.6667, 0.1667, 0.3298], ["H", 0.8333, 0.5, 0.3298], ["H", 0.0, 0.8333, 0.3298], ["H", 0.0, 0.3333, 0.3298], ["Si", 0.9993, 0.5022, 0.0012], ["Si", 0.1688, 0.8305, 0.0014], ["Si", 0.0001, 0.0045, 0.9987], ["Si", 0.169, 0.3394, 0.0001], ["Si", 0.3349, 0.6667, 0.0026], ["Si", 0.3273, 0.1603, 0.9992], ["Si", 0.4968, 0.5014, 0.9995], ["Si", 0.6681, 0.8357, 0.0], ["Si", 0.4992, 0.999, 0.9983], ["Si", 0.6656, 0.3333, 0.9974], ["Si", 0.8335, 0.6667, 0.9977], ["Si", 0.8331, 0.1721, 0.9987], ["C", 0.1661, 0.6646, 0.0149], ["C", 0.3335, 0.9995, 0.0136], ["C", 0.1654, 0.1695, 0.0124], ["C", 0.3338, 0.5, 0.0145], ["C", 0.5024, 0.8351, 0.0137], ["C", 0.4969, 0.332, 0.0109], ["C", 0.6657, 0.6662, 0.0125], ["C", 0.8343, 0.0046, 0.0124], ["C", 0.6654, 0.1669, 0.0121], ["C", 0.8313, 0.5009, 0.0129], ["C", 0.0012, 0.8356, 0.0122], ["C", 0.0004, 0.3346, 0.013], ["Si", 0.1661, 0.6662, 0.054], ["Si", 0.3337, 0.0002, 0.0531], ["Si", 0.1661, 0.1668, 0.0528], ["Si", 0.3336, 0.4999, 0.0538], ["Si", 0.5011, 0.8342, 0.0532], ["Si", 0.4998, 0.333, 0.0522], ["Si", 0.6664, 0.6662, 0.0526], ["Si", 0.8335, 0.0012, 0.0527], ["Si", 0.6664, 0.1665, 0.0523], ["Si", 0.8326, 0.5004, 0.0527], ["Si", 1.0, 0.8336, 0.0525], ["Si", 0.9998, 0.3332, 0.0531], ["C", 0.1667, 0.5, 0.0663], ["C", 0.3333, 0.8333, 0.0663], ["C", 0.1667, 1.0, 0.0663], ["C", 0.3333, 0.3333, 0.0663], ["C", 0.5, 0.6667, 0.0663], ["C", 0.5, 0.1667, 0.0663], ["C", 0.6667, 0.5, 0.0663], ["C", 0.8333, 0.8333, 0.0663], ["C", 0.6667, 1.0, 0.0663], ["C", 0.8333, 0.3333, 0.0663], ["C", 0.0, 0.6667, 0.0663], ["C", 0.0, 0.1667, 0.0663], ["Si", 0.1667, 0.5, 0.1063], ["Si", 0.3333, 0.8333, 0.1063], ["Si", 0.1667, 1.0, 0.1063], ["Si", 0.3333, 0.3333, 0.1063], ["Si", 0.5, 0.6667, 0.1063], ["Si", 0.5, 0.1667, 0.1063], ["Si", 0.6667, 0.5, 0.1063], ["Si", 0.8333, 0.8333, 0.1063], ["Si", 0.6667, 1.0, 0.1063], ["Si", 0.8333, 0.3333, 0.1063], ["Si", 0.0, 0.6667, 0.1063], ["Si", 0.0, 0.1667, 0.1063], ["C", 0.1667, 0.6667, 0.1196], ["C", 0.3333, 0.0, 0.1196], ["C", 0.1667, 0.1667, 0.1196], ["C", 0.3333, 0.5, 0.1196], ["C", 0.5, 0.8333, 0.1196], ["C", 0.5, 0.3333, 0.1196], ["C", 0.6667, 0.6667, 0.1196], ["C", 0.8333, 0.0, 0.1196], ["C", 0.6667, 0.1667, 0.1196], ["C", 0.8333, 0.5, 0.1196], ["C", 0.0, 0.8333, 0.1196], ["C", 0.0, 0.3333, 0.1196], ["Si", 0.1667, 0.6667, 0.1594], ["Si", 0.3333, 0.0, 0.1594], ["Si", 0.1667, 0.1667, 0.1594], ["Si", 0.3333, 0.5, 0.1594], ["Si", 0.5, 0.8333, 0.1594], ["Si", 0.5, 0.3333, 0.1594], ["Si", 0.6667, 0.6667, 0.1594], ["Si", 0.8333, 0.0, 0.1594], ["Si", 0.6667, 0.1667, 0.1594], ["Si", 0.8333, 0.5, 0.1594], ["Si", 0.0, 0.8333, 0.1594], ["Si", 0.0, 0.3333, 0.1594], ["C", 1.0, 0.5, 0.1725], ["C", 0.1667, 0.8333, 0.1725], ["C", 0.0, 0.0, 0.1725], ["C", 0.1667, 0.3333, 0.1725], ["C", 0.3333, 0.6667, 0.1725], ["C", 0.3333, 0.1667, 0.1725], ["C", 0.5, 0.5, 0.1725], ["C", 0.6667, 0.8333, 0.1725], ["C", 0.5, 1.0, 0.1725], ["C", 0.6667, 0.3333, 0.1725], ["C", 0.8333, 0.6667, 0.1725], ["C", 0.8333, 0.1667, 0.1725], ["Si", 1.0, 0.5, 0.2125], ["Si", 0.1667, 0.8333, 0.2125], ["Si", 0.0, 0.0, 0.2125], ["Si", 0.1667, 0.3333, 0.2125], ["Si", 0.3333, 0.6667, 0.2125], ["Si", 0.3333, 0.1667, 0.2125], ["Si", 0.5, 0.5, 0.2125], ["Si", 0.6667, 0.8333, 0.2125], ["Si", 0.5, 1.0, 0.2125], ["Si", 0.6667, 0.3333, 0.2125], ["Si", 0.8333, 0.6667, 0.2125], ["Si", 0.8333, 0.1667, 0.2125], ["C", 0.1667, 0.6667, 0.2258], ["C", 0.3333, 0.0, 0.2258], ["C", 0.1667, 0.1667, 0.2258], ["C", 0.3333, 0.5, 0.2258], ["C", 0.5, 0.8333, 0.2258], ["C", 0.5, 0.3333, 0.2258], ["C", 0.6667, 0.6667, 0.2258], ["C", 0.8333, 0.0, 0.2258], ["C", 0.6667, 0.1667, 0.2258], ["C", 0.8333, 0.5, 0.2258], ["C", 0.0, 0.8333, 0.2258], ["C", 0.0, 0.3333, 0.2258], ["H", 0.1667, 0.6667, 0.2484], ["H", 0.3333, 0.0, 0.2484], ["H", 0.1667, 0.1667, 0.2484], ["H", 0.3333, 0.5, 0.2484], ["H", 0.5, 0.8333, 0.2484], ["H", 0.5, 0.3333, 0.2484], ["H", 0.6667, 0.6667, 0.2484], ["H", 0.8333, 0.0, 0.2484], ["H", 0.6667, 0.1667, 0.2484], ["H", 0.8333, 0.5, 0.2484], ["H", 0.0, 0.8333, 0.2484], ["H", 0.0, 0.3333, 0.2484], ["Si", 0.4995, 0.3488, 0.7061], ["O", 0.1072, 0.5957, 0.8245], ["Sr", 0.2305, 0.976, 0.7402], ["Sr", 0.8622, 0.8894, 0.796], ["O", 0.992, 0.9552, 0.8658], ["O", 0.1803, 0.3932, 0.6914], ["Si", 0.6824, 0.0045, 0.6271], ["Si", 0.8401, 0.3585, 0.9503], ["Si", 0.2078, 0.2504, 0.6846], ["O", 0.1407, 0.1448, 0.7133], ["O", 0.0995, 0.9202, 0.8221], ["O", 0.682, 0.2769, 0.834], ["O", 0.5326, 0.9961, 0.6127], ["N", 0.9497, 0.4215, 0.7085], ["Sr", 0.3817, 0.5887, 0.657], ["N", 0.9926, 0.0032, 0.9613], ["Sr", 0.6209, 0.4754, 0.9276], ["O", 0.4581, 0.2078, 0.7287], ["O", 0.4866, 0.5123, 0.6145], ["O", 0.4698, 0.5041, 0.964], ["O", 0.5506, 0.8347, 0.7033], ["O", 0.0108, 0.5055, 0.6102], ["O", 0.1506, 0.3102, 0.6108], ["O", 0.7915, 0.8054, 0.9186], ["O", 0.1889, 0.3677, 0.9648], ["O", 0.8442, 0.9812, 0.7032], ["Sr", 0.9582, 0.3173, 0.6527], ["N", 0.649, 0.3324, 0.6937], ["Si", 0.5527, 0.256, 0.8555], ["O", 0.1501, 0.5804, 0.6547], ["O", 0.0134, 0.0152, 0.6102], ["Sr", 0.2721, 0.3366, 0.7565], ["O", 0.3018, 0.7851, 0.9199], ["Sr", 0.5947, 0.9591, 0.8409], ["O", 0.2678, 0.6708, 0.701], ["Si", 0.6685, 0.5871, 0.8533], ["Si", 0.3296, 0.5181, 0.9505], ["O", 0.5259, 0.1338, 0.8792], ["Si", 0.6672, 0.5638, 0.745], ["O", 0.8658, 0.5941, 0.6759], ["Si", 0.366, 0.6957, 0.9009], ["N", 0.6845, 0.619, 0.7774], ["O", 0.2063, 0.1833, 0.9184], ["Si", 0.971, 0.0606, 0.727], ["N", 0.4801, 0.9736, 0.963], ["Si", 0.6994, 0.8395, 0.8954], ["N", 0.3855, 0.3125, 0.6787], ["N", 0.0977, 0.7631, 0.8683], ["O", 0.8432, 0.2043, 0.9634], ["Si", 0.3369, 0.818, 0.9543], ["N", 0.3341, 0.6638, 0.9663], ["O", 0.808, 0.5659, 0.731], ["Si", 0.8265, 0.484, 0.7019], ["Si", 0.204, 0.7212, 0.8482], ["Si", 0.5577, 0.15, 0.7102], ["N", 0.5898, 0.4199, 0.8696], ["Si", 0.1592, 0.0612, 0.943], ["O", 0.3565, 0.8397, 0.7445], ["Si", 0.8343, 0.8344, 0.9522], ["O", 0.674, 0.8583, 0.6129], ["O", 0.3785, 0.156, 0.8385], ["N", 0.7846, 0.0127, 0.8846], ["O", 0.6403, 0.3016, 0.6133], ["N", 0.5202, 0.4891, 0.7256], ["Si", 0.6975, 0.9926, 0.6951], ["Si", 0.9257, 0.0697, 0.8612], ["Si", 0.8569, 0.2712, 0.7345], ["O", 0.9606, 0.1974, 0.74], ["O", 0.9878, 0.4929, 0.9663], ["Si", 0.2798, 0.0111, 0.8172], ["O", 0.385, 0.5211, 0.7872], ["Sr", 0.4239, 0.0859, 0.6468], ["O", 0.8194, 0.148, 0.6111], ["O", 0.3044, 0.0627, 0.7855], ["N", 0.3248, 0.5303, 0.915], ["Sr", 0.2583, 0.0298, 0.8865], ["O", 0.8578, 0.0499, 0.8298], ["N", 0.103, 0.1512, 0.6579], ["O", 0.1794, 0.4933, 0.7446], ["O", 0.6466, 0.7024, 0.8735], ["O", 0.3189, 0.8802, 0.8267], ["N", 0.4201, 0.9918, 0.6958], ["Sr", 0.2937, 0.6826, 0.784], ["O", 0.0473, 0.2405, 0.8674], ["Sr", 0.9689, 0.8272, 0.6492], ["N", 0.8351, 0.6781, 0.8378], ["Sr", 0.3173, 0.4282, 0.8642], ["O", 0.2967, 0.1345, 0.9653], ["Si", 0.5487, 0.6225, 0.7978], ["O", 0.5444, 0.5483, 0.8285], ["N", 0.3188, 0.6828, 0.8664], ["Si", 0.1458, 0.1655, 0.6246], ["Sr", 0.6504, 0.4743, 0.644], ["O", 0.6961, 0.8461, 0.9655], ["N", 0.7019, 0.0342, 0.6609], ["O", 0.3071, 0.6582, 0.6111], ["O", 0.2955, 0.1667, 0.6129], ["Si", 0.1553, 0.6493, 0.625], ["Si", 0.145, 0.5044, 0.7124], ["O", 0.1303, 0.9205, 0.9262], ["Sr", 0.9125, 0.3971, 0.865], ["N", 0.8668, 0.3734, 0.9155], ["Si", 0.3981, 0.8354, 0.7122], ["O", 0.9828, 0.9589, 0.7499], ["Sr", 0.6285, 0.0868, 0.9212], ["N", 0.1624, 0.8085, 0.6173], ["N", 0.68, 0.3361, 0.9617], ["O", 0.818, 0.3302, 0.7615], ["N", 0.7046, 0.1289, 0.7174], ["N", 0.8344, 0.6822, 0.9618], ["O", 0.1865, 0.8071, 0.9675], ["Si", 0.9946, 0.8149, 0.85], ["O", 0.8233, 0.6662, 0.6135], ["Sr", 0.0251, 0.6736, 0.9259], ["Sr", 0.8174, 0.4755, 0.7991], ["Sr", 0.0228, 0.243, 0.9224], ["O", 0.5422, 0.8163, 0.9061], ["O", 0.5842, 0.7884, 0.8016]]}, "structure_after_r2scan": {"lattice_angstrom": [[9.228, 5.328, 0.0], [-9.228, 5.328, 0.0], [0.0, 0.0, 47.395]], "sites_fractional": [["Si", 0.9967, 0.5002, 0.5761], ["Si", 0.1653, 0.8308, 0.5813], ["Si", 0.9996, 0.0001, 0.576], ["Si", 0.1643, 0.3343, 0.5759], ["Si", 0.3292, 0.6652, 0.5766], ["Si", 0.33, 0.1698, 0.5776], ["Si", 0.4973, 0.5032, 0.5806], ["Si", 0.6674, 0.8333, 0.5781], ["Si", 0.5054, 0.9991, 0.5783], ["Si", 0.6607, 0.3274, 0.5798], ["Si", 0.8311, 0.667, 0.5799], ["Si", 0.8322, 0.1658, 0.5759], ["C", 0.1645, 0.6678, 0.564], ["C", 0.3348, 0.001, 0.5678], ["C", 0.1653, 0.1675, 0.5633], ["C", 0.3318, 0.5001, 0.5648], ["C", 0.4991, 0.8313, 0.565], ["C", 0.4977, 0.3351, 0.5661], ["C", 0.6651, 0.6668, 0.5658], ["C", 0.8326, 0.999, 0.564], ["C", 0.6657, 0.1657, 0.5643], ["C", 0.8279, 0.4977, 0.5658], ["C", 0.0005, 0.8329, 0.5658], ["C", 0.9976, 0.3332, 0.5642], ["Si", 0.1661, 0.6675, 0.5248], ["Si", 0.3336, 0.9999, 0.526], ["Si", 0.1668, 0.167, 0.5242], ["Si", 0.3336, 0.5, 0.525], ["Si", 0.5, 0.8329, 0.525], ["Si", 0.4999, 0.3341, 0.5258], ["Si", 0.6663, 0.6665, 0.5257], ["Si", 0.8329, 0.9991, 0.5245], ["Si", 0.6661, 0.1667, 0.5249], ["Si", 0.8316, 0.4995, 0.5256], ["Si", 0.0002, 0.8325, 0.5256], ["Si", 0.9994, 0.3332, 0.5244], ["C", 0.1667, 0.5, 0.5119], ["C", 0.3333, 0.8333, 0.5119], ["C", 0.1667, 1.0, 0.5119], ["C", 0.3333, 0.3333, 0.5119], ["C", 0.5, 0.6667, 0.5119], ["C", 0.5, 0.1667, 0.5119], ["C", 0.6667, 0.5, 0.5119], ["C", 0.8333, 0.8333, 0.5119], ["C", 0.6667, 1.0, 0.5119], ["C", 0.8333, 0.3333, 0.5119], ["C", 0.0, 0.6667, 0.5119], ["C", 0.0, 0.1667, 0.5119], ["Si", 0.1667, 0.5, 0.472], ["Si", 0.3333, 0.8333, 0.472], ["Si", 0.1667, 1.0, 0.472], ["Si", 0.3333, 0.3333, 0.472], ["Si", 0.5, 0.6667, 0.472], ["Si", 0.5, 0.1667, 0.472], ["Si", 0.6667, 0.5, 0.472], ["Si", 0.8333, 0.8333, 0.472], ["Si", 0.6667, 1.0, 0.472], ["Si", 0.8333, 0.3333, 0.472], ["Si", 0.0, 0.6667, 0.472], ["Si", 0.0, 0.1667, 0.472], ["C", 0.1667, 0.6667, 0.4587], ["C", 0.3333, 0.0, 0.4587], ["C", 0.1667, 0.1667, 0.4587], ["C", 0.3333, 0.5, 0.4587], ["C", 0.5, 0.8333, 0.4587], ["C", 0.5, 0.3333, 0.4587], ["C", 0.6667, 0.6667, 0.4587], ["C", 0.8333, 0.0, 0.4587], ["C", 0.6667, 0.1667, 0.4587], ["C", 0.8333, 0.5, 0.4587], ["C", 0.0, 0.8333, 0.4587], ["C", 0.0, 0.3333, 0.4587], ["Si", 0.1667, 0.6667, 0.4188], ["Si", 0.3333, 0.0, 0.4188], ["Si", 0.1667, 0.1667, 0.4188], ["Si", 0.3333, 0.5, 0.4188], ["Si", 0.5, 0.8333, 0.4188], ["Si", 0.5, 0.3333, 0.4188], ["Si", 0.6667, 0.6667, 0.4188], ["Si", 0.8333, 0.0, 0.4188], ["Si", 0.6667, 0.1667, 0.4188], ["Si", 0.8333, 0.5, 0.4188], ["Si", 0.0, 0.8333, 0.4188], ["Si", 0.0, 0.3333, 0.4188], ["C", 1.0, 0.5, 0.4057], ["C", 0.1667, 0.8333, 0.4057], ["C", 0.0, 0.0, 0.4057], ["C", 0.1667, 0.3333, 0.4057], ["C", 0.3333, 0.6667, 0.4057], ["C", 0.3333, 0.1667, 0.4057], ["C", 0.5, 0.5, 0.4057], ["C", 0.6667, 0.8333, 0.4057], ["C", 0.5, 1.0, 0.4057], ["C", 0.6667, 0.3333, 0.4057], ["C", 0.8333, 0.6667, 0.4057], ["C", 0.8333, 0.1667, 0.4057], ["Si", 1.0, 0.5, 0.3657], ["Si", 0.1667, 0.8333, 0.3657], ["Si", 0.0, 0.0, 0.3657], ["Si", 0.1667, 0.3333, 0.3657], ["Si", 0.3333, 0.6667, 0.3657], ["Si", 0.3333, 0.1667, 0.3657], ["Si", 0.5, 0.5, 0.3657], ["Si", 0.6667, 0.8333, 0.3657], ["Si", 0.5, 1.0, 0.3657], ["Si", 0.6667, 0.3333, 0.3657], ["Si", 0.8333, 0.6667, 0.3657], ["Si", 0.8333, 0.1667, 0.3657], ["C", 0.1667, 0.6667, 0.3524], ["C", 0.3333, 0.0, 0.3524], ["C", 0.1667, 0.1667, 0.3524], ["C", 0.3333, 0.5, 0.3524], ["C", 0.5, 0.8333, 0.3524], ["C", 0.5, 0.3333, 0.3524], ["C", 0.6667, 0.6667, 0.3524], ["C", 0.8333, 0.0, 0.3524], ["C", 0.6667, 0.1667, 0.3524], ["C", 0.8333, 0.5, 0.3524], ["C", 0.0, 0.8333, 0.3524], ["C", 0.0, 0.3333, 0.3524], ["H", 0.1667, 0.6667, 0.3298], ["H", 0.3333, 0.0, 0.3298], ["H", 0.1667, 0.1667, 0.3298], ["H", 0.3333, 0.5, 0.3298], ["H", 0.5, 0.8333, 0.3298], ["H", 0.5, 0.3333, 0.3298], ["H", 0.6667, 0.6667, 0.3298], ["H", 0.8333, 0.0, 0.3298], ["H", 0.6667, 0.1667, 0.3298], ["H", 0.8333, 0.5, 0.3298], ["H", 0.0, 0.8333, 0.3298], ["H", 0.0, 0.3333, 0.3298], ["Si", 0.0004, 0.5007, 0.0016], ["Si", 0.1709, 0.8294, 0.0015], ["Si", 0.0025, 0.0036, 0.999], ["Si", 0.1706, 0.3381, 0.0009], ["Si", 0.3361, 0.6653, 0.0031], ["Si", 0.3288, 0.1596, 0.9998], ["Si", 0.4992, 0.5002, 0.0005], ["Si", 0.6699, 0.8347, 0.0003], ["Si", 0.5006, 0.9979, 0.9984], ["Si", 0.6678, 0.3326, 0.9977], ["Si", 0.8354, 0.6663, 0.998], ["Si", 0.8346, 0.1706, 0.9994], ["C", 0.1669, 0.6633, 0.0151], ["C", 0.3351, 0.9989, 0.0137], ["C", 0.1669, 0.1687, 0.0128], ["C", 0.3354, 0.4991, 0.015], ["C", 0.504, 0.8344, 0.0138], ["C", 0.4987, 0.3309, 0.0112], ["C", 0.6676, 0.6658, 0.0128], ["C", 0.8361, 0.0037, 0.0126], ["C", 0.6666, 0.1659, 0.0123], ["C", 0.8329, 0.5004, 0.0131], ["C", 0.0034, 0.835, 0.0122], ["C", 0.002, 0.3338, 0.0133], ["Si", 0.1661, 0.6658, 0.054], ["Si", 0.334, 1.0, 0.0531], ["Si", 0.1661, 0.1666, 0.0529], ["Si", 0.3338, 0.4998, 0.054], ["Si", 0.5014, 0.8341, 0.0532], ["Si", 0.5001, 0.3327, 0.0523], ["Si", 0.6667, 0.6661, 0.0528], ["Si", 0.8338, 0.0011, 0.0528], ["Si", 0.6663, 0.1661, 0.0524], ["Si", 0.8328, 0.5003, 0.0527], ["Si", 0.0006, 0.8335, 0.0525], ["Si", 0.0001, 0.333, 0.0532], ["C", 0.1667, 0.5, 0.0663], ["C", 0.3333, 0.8333, 0.0663], ["C", 0.1667, 1.0, 0.0663], ["C", 0.3333, 0.3333, 0.0663], ["C", 0.5, 0.6667, 0.0663], ["C", 0.5, 0.1667, 0.0663], ["C", 0.6667, 0.5, 0.0663], ["C", 0.8333, 0.8333, 0.0663], ["C", 0.6667, 1.0, 0.0663], ["C", 0.8333, 0.3333, 0.0663], ["C", 0.0, 0.6667, 0.0663], ["C", 0.0, 0.1667, 0.0663], ["Si", 0.1667, 0.5, 0.1063], ["Si", 0.3333, 0.8333, 0.1063], ["Si", 0.1667, 1.0, 0.1063], ["Si", 0.3333, 0.3333, 0.1063], ["Si", 0.5, 0.6667, 0.1063], ["Si", 0.5, 0.1667, 0.1063], ["Si", 0.6667, 0.5, 0.1063], ["Si", 0.8333, 0.8333, 0.1063], ["Si", 0.6667, 1.0, 0.1063], ["Si", 0.8333, 0.3333, 0.1063], ["Si", 0.0, 0.6667, 0.1063], ["Si", 0.0, 0.1667, 0.1063], ["C", 0.1667, 0.6667, 0.1196], ["C", 0.3333, 0.0, 0.1196], ["C", 0.1667, 0.1667, 0.1196], ["C", 0.3333, 0.5, 0.1196], ["C", 0.5, 0.8333, 0.1196], ["C", 0.5, 0.3333, 0.1196], ["C", 0.6667, 0.6667, 0.1196], ["C", 0.8333, 0.0, 0.1196], ["C", 0.6667, 0.1667, 0.1196], ["C", 0.8333, 0.5, 0.1196], ["C", 0.0, 0.8333, 0.1196], ["C", 0.0, 0.3333, 0.1196], ["Si", 0.1667, 0.6667, 0.1594], ["Si", 0.3333, 0.0, 0.1594], ["Si", 0.1667, 0.1667, 0.1594], ["Si", 0.3333, 0.5, 0.1594], ["Si", 0.5, 0.8333, 0.1594], ["Si", 0.5, 0.3333, 0.1594], ["Si", 0.6667, 0.6667, 0.1594], ["Si", 0.8333, 0.0, 0.1594], ["Si", 0.6667, 0.1667, 0.1594], ["Si", 0.8333, 0.5, 0.1594], ["Si", 0.0, 0.8333, 0.1594], ["Si", 0.0, 0.3333, 0.1594], ["C", 1.0, 0.5, 0.1725], ["C", 0.1667, 0.8333, 0.1725], ["C", 0.0, 0.0, 0.1725], ["C", 0.1667, 0.3333, 0.1725], ["C", 0.3333, 0.6667, 0.1725], ["C", 0.3333, 0.1667, 0.1725], ["C", 0.5, 0.5, 0.1725], ["C", 0.6667, 0.8333, 0.1725], ["C", 0.5, 1.0, 0.1725], ["C", 0.6667, 0.3333, 0.1725], ["C", 0.8333, 0.6667, 0.1725], ["C", 0.8333, 0.1667, 0.1725], ["Si", 1.0, 0.5, 0.2125], ["Si", 0.1667, 0.8333, 0.2125], ["Si", 0.0, 0.0, 0.2125], ["Si", 0.1667, 0.3333, 0.2125], ["Si", 0.3333, 0.6667, 0.2125], ["Si", 0.3333, 0.1667, 0.2125], ["Si", 0.5, 0.5, 0.2125], ["Si", 0.6667, 0.8333, 0.2125], ["Si", 0.5, 1.0, 0.2125], ["Si", 0.6667, 0.3333, 0.2125], ["Si", 0.8333, 0.6667, 0.2125], ["Si", 0.8333, 0.1667, 0.2125], ["C", 0.1667, 0.6667, 0.2258], ["C", 0.3333, 0.0, 0.2258], ["C", 0.1667, 0.1667, 0.2258], ["C", 0.3333, 0.5, 0.2258], ["C", 0.5, 0.8333, 0.2258], ["C", 0.5, 0.3333, 0.2258], ["C", 0.6667, 0.6667, 0.2258], ["C", 0.8333, 0.0, 0.2258], ["C", 0.6667, 0.1667, 0.2258], ["C", 0.8333, 0.5, 0.2258], ["C", 0.0, 0.8333, 0.2258], ["C", 0.0, 0.3333, 0.2258], ["H", 0.1667, 0.6667, 0.2484], ["H", 0.3333, 0.0, 0.2484], ["H", 0.1667, 0.1667, 0.2484], ["H", 0.3333, 0.5, 0.2484], ["H", 0.5, 0.8333, 0.2484], ["H", 0.5, 0.3333, 0.2484], ["H", 0.6667, 0.6667, 0.2484], ["H", 0.8333, 0.0, 0.2484], ["H", 0.6667, 0.1667, 0.2484], ["H", 0.8333, 0.5, 0.2484], ["H", 0.0, 0.8333, 0.2484], ["H", 0.0, 0.3333, 0.2484], ["Si", 0.5201, 0.3593, 0.706], ["O", 0.1105, 0.5938, 0.8238], ["Sr", 0.2584, 0.9931, 0.7406], ["Sr", 0.8835, 0.8917, 0.7964], ["O", 0.0046, 0.9513, 0.8663], ["O", 0.2052, 0.4093, 0.6922], ["Si", 0.6906, 0.0081, 0.6271], ["Si", 0.8424, 0.3536, 0.9507], ["Si", 0.2283, 0.2643, 0.6843], ["O", 0.1645, 0.1596, 0.7132], ["O", 0.1146, 0.9127, 0.8233], ["O", 0.6967, 0.2685, 0.8345], ["O", 0.5384, 0.9982, 0.6134], ["N", 0.9693, 0.4374, 0.7071], ["Sr", 0.3922, 0.5968, 0.6547], ["N", 0.9972, 0.002, 0.9613], ["Sr", 0.6249, 0.4759, 0.928], ["O", 0.4847, 0.2189, 0.7284], ["O", 0.4913, 0.5131, 0.6146], ["O", 0.4748, 0.5018, 0.9652], ["O", 0.576, 0.8491, 0.7037], ["O", 0.0127, 0.5073, 0.6107], ["O", 0.1535, 0.3156, 0.611], ["O", 0.7962, 0.8085, 0.9186], ["O", 0.1934, 0.3658, 0.9658], ["O", 0.8672, 0.9941, 0.7042], ["Sr", 0.9645, 0.3199, 0.6518], ["N", 0.6711, 0.3468, 0.6931], ["Si", 0.5651, 0.2494, 0.8555], ["O", 0.1536, 0.581, 0.655], ["O", 0.0175, 0.0221, 0.6109], ["Sr", 0.2843, 0.3705, 0.7532], ["O", 0.3059, 0.7773, 0.92], ["Sr", 0.6284, 0.9877, 0.8379], ["O", 0.2931, 0.6894, 0.6982], ["Si", 0.6751, 0.5792, 0.8528], ["Si", 0.3355, 0.5154, 0.9518], ["O", 0.5393, 0.1286, 0.8793], ["Si", 0.6866, 0.5729, 0.7452], ["O", 0.8822, 0.6123, 0.6758], ["Si", 0.3669, 0.6828, 0.9014], ["N", 0.7023, 0.6261, 0.7778], ["O", 0.2158, 0.1792, 0.9182], ["Si", 0.9966, 0.0785, 0.7273], ["N", 0.4834, 0.9712, 0.9629], ["Si", 0.701, 0.8306, 0.894], ["N", 0.4048, 0.3212, 0.6787], ["N", 0.1018, 0.7526, 0.8697], ["O", 0.8452, 0.2012, 0.964], ["Si", 0.3408, 0.8144, 0.9542], ["N", 0.3374, 0.661, 0.9669], ["O", 0.8277, 0.5784, 0.7305], ["Si", 0.8459, 0.4993, 0.701], ["Si", 0.2059, 0.707, 0.8495], ["Si", 0.5836, 0.165, 0.7087], ["N", 0.5965, 0.4112, 0.8688], ["Si", 0.1644, 0.0578, 0.9431], ["O", 0.3809, 0.8536, 0.7428], ["Si", 0.8379, 0.8343, 0.9521], ["O", 0.6775, 0.8594, 0.6132], ["O", 0.3907, 0.1452, 0.8385], ["N", 0.7869, 0.0016, 0.8821], ["O", 0.6425, 0.3043, 0.6137], ["N", 0.5392, 0.4972, 0.7259], ["Si", 0.7215, 0.0052, 0.6951], ["Si", 0.9391, 0.0654, 0.8615], ["Si", 0.8812, 0.289, 0.7333], ["O", 0.9893, 0.2199, 0.7387], ["O", 0.9889, 0.4896, 0.9666], ["Si", 0.294, 0.9943, 0.8191], ["O", 0.4039, 0.542, 0.7858], ["Sr", 0.432, 0.0961, 0.6458], ["O", 0.8242, 0.1518, 0.6109], ["O", 0.3278, 0.0221, 0.7867], ["N", 0.3341, 0.523, 0.9166], ["Sr", 0.2713, 0.0174, 0.8874], ["O", 0.8873, 0.0604, 0.8291], ["N", 0.1185, 0.1645, 0.6584], ["O", 0.1968, 0.5263, 0.743], ["O", 0.6484, 0.6826, 0.8754], ["O", 0.3318, 0.868, 0.8314], ["N", 0.4466, 0.0071, 0.6944], ["Sr", 0.3165, 0.7092, 0.7844], ["O", 0.0563, 0.234, 0.8701], ["Sr", 0.9793, 0.8359, 0.6486], ["N", 0.8432, 0.6765, 0.8384], ["Sr", 0.3263, 0.4128, 0.8673], ["O", 0.2979, 0.1322, 0.966], ["Si", 0.5662, 0.6314, 0.798], ["O", 0.5537, 0.5468, 0.8278], ["N", 0.3013, 0.6477, 0.8682], ["Si", 0.1523, 0.1728, 0.6246], ["Sr", 0.6616, 0.4831, 0.644], ["O", 0.6999, 0.8452, 0.9658], ["N", 0.7237, 0.041, 0.6606], ["O", 0.3086, 0.66, 0.6112], ["O", 0.2995, 0.1714, 0.6129], ["Si", 0.1573, 0.6509, 0.6253], ["Si", 0.1645, 0.5261, 0.7102], ["O", 0.1362, 0.9164, 0.9267], ["Sr", 0.9312, 0.3904, 0.8663], ["N", 0.8737, 0.3648, 0.9161], ["Si", 0.4227, 0.8506, 0.7106], ["O", 0.0112, 0.9831, 0.7512], ["Sr", 0.6377, 0.0791, 0.9213], ["N", 0.1662, 0.811, 0.6177], ["N", 0.6844, 0.3364, 0.9619], ["O", 0.8408, 0.3435, 0.7607], ["N", 0.7297, 0.144, 0.7166], ["N", 0.8366, 0.682, 0.9621], ["O", 0.1915, 0.8043, 0.9677], ["Si", 0.0039, 0.8083, 0.8509], ["O", 0.8287, 0.6721, 0.6138], ["Sr", 0.0271, 0.6684, 0.9264], ["Sr", 0.843, 0.4802, 0.8006], ["Sr", 0.033, 0.2413, 0.9241], ["O", 0.5435, 0.8082, 0.9046], ["O", 0.6102, 0.799, 0.8032]]}, "definitions": "The barrier for holes is the channel's valence edge less the insulator's, and that for electrons is the insulator's conduction edge less the channel's. By our own rule, the glass's valence edge passes over one filled level for every 20 anions, which in oxides usually puts it 0.2 to 0.7 eV under the highest, and with nitrogen can put it further. Its conduction edge passes over up to as many empty levels that are spread over fewer than ten atoms.", "run_times": ["r²SCAN and HSE06 on the channel's crystal (8 atoms): 8 s on 16 vCPUs (Intel Xeon).", "melt, quench and vibrations of the glass with PET-MAD, 6 runs (115 atoms): 3,086 to 3,284 s each on 4 vCPUs (AMD EPYC).", "r²SCAN relaxation of the glass in the DFT code, 6 runs (115 atoms): 226 to 850 s each on 16 vCPUs (AMD EPYC, Intel Xeon).", "levels of the glass in the DFT code, once with HSE06 and twice with dielectric-dependent PBE0, 6 runs (115 atoms): 249 to 459 s each on 16 vCPUs (AMD EPYC, Intel Xeon).", "melt and quench of the insulator on the channel with PET-MAD, 10 runs (286 atoms): 946 to 1,832 s each on 16 vCPUs (AMD EPYC, Intel Xeon).", "r²SCAN relaxation of the stack in the DFT code, 10 runs (382 atoms): 162 to 600 s each on 16 vCPUs (AMD EPYC, Intel Xeon)."]}